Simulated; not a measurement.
{"step": "Ti(N(CH3)2)3(Cp)* → Ti(cyclo[CCHCHCHCH])(N(CH3)2)3* + H*", "covered_by": "I*, 8 in the cell, or 4.4 a nm²", "abbreviations": {"Cp": "cyclopentadienyl, C5H5"}, "face": "C54-TiSi₂(111)", "about": "Part of a network of reactions for the thermal atomic layer deposition of TiSi2 on itself. The slab was cut from the crystal at rev-vdW-DF2's lattice (a = 4.805, b = 8.267, c = 8.541 Å), and is 6.9 Å thick, with its lowest 42% of atoms held and Si outermost. In rev-vdW-DF2 it had the lowest surface energy of 26 endings of 9 low-index faces that aren't polar, each in its smallest cell, at chemical potentials midway between those of the film's equilibria with its two neighbouring solids. In rev-vdW-DF2's tests of this slab with Cl, CO and an adatom, a finer k-mesh than the energies' moved an energy of adsorption by up to 0.01 eV (1.1%), a wider cell (where the site was the same) by 0.006 eV (0.5%), and more held layers by 0.04 eV (3.5%), where the percentages are of those energies' mean size. The film is taken to be this form of the crystal, though it may grow in another, or be amorphous.", "method": "Plane-wave PAW DFT in our DFT code. rev-vdW-DF2 made the structures and vibrations, from starts that learned potentials proposed, and r²SCAN+rVV10, optB88-vdW and RPBE are single points on those structures. optB88-vdW is close kin to rev-vdW-DF2, so their agreement shows little. RPBE has no dispersion, so it binds large fragments too weakly, to the slab and to each other. A star marks what is adsorbed. Energies are electronic, with no zero-point energy unless they say so. PET-MAD ran with D3 dispersion. The slab is Ti32Si64, with its lowest 40 atoms held, in a cell of 1.82 nm² by 27.5 Å, with a dipole correction. Its k-mesh is 2×2 shifted for structures and 2×2 shifted for energies, which are extrapolated from a Gaussian smearing of 0.2 eV. Each energy had a search for lower electronic states. rev-vdW-DF2's also tested for a magnet, and the other methods have spin only where it found one. In a bond or a structure the slab's atoms are marked (s) and the layer's (l), and z is from the slab's highest atom under the layer alone. Atoms count as bonded within 1.22 times the sum of their covalent radii plus 0.1 Å, and hollows of different stacking aren't told apart. Wavenumbers are with the slab held still, so by the reduced mass the stretch of a bond to one of its atoms is too low, by up to about half where that atom is much the lighter. The layer is held still too, so the stretch of a heavy atom's bond to one of its light atoms can be several times too low. The layer's copies are spectators, and whatever the equation names is added to them. Every structure has that same count, which stay whole on the slab but are arranged anew, and its energy is taken against the layer alone, as its own search arranged it, which needn't be the lowest way. What is added can squeeze the spectators into the rest of a small cell, which can cost more than on a wide face at this coverage. Only a metal atom that is added, bare or in a complex, may bond to spectators, and not if one of its ligands is their like. Any other bond to one counts as another species, and so as another step. Whether such a layer would form, or last at a process's temperature, isn't tested here. Each reactant and product is at its lowest found, in a cell of its own with the whole layer. But Ti(N(CH3)2)3(Cp)* was sought by landing the free molecule, so a lower form may lie behind a barrier. A path may pass through such a form, and the values still count from the given one.", "the_layer_alone_in_rev-vdW-DF2": {"copies_by_their_bonds": {"I to 1 Si and 1 Ti": 8}}, "search": "The learned potential PET-MAD began 18 scans and 40 guesses with the bonds half made, tried tops in 64 further arrangements of the spectators, and refined the lowest. A further search put DFT's top on the clean face among the spectators. DFT tried only the lowest few paths, and a lower one may exist. Moves between sites, of the spectators too, are taken to be faster than the step.", "known_errors": ["Against 15 barriers of small molecules on Ru, Rh, Ir and NiAl, derived from measurements (three are those of functionals that match molecular beams, one of them RPBE), the mean absolute error was 0.41 eV (46% of the mean size) in rev-vdW-DF2, 0.50 (55%) in r²SCAN+rVV10, 0.35 (39%) in optB88-vdW and 0.16 (18%) in RPBE. On average rev-vdW-DF2 put the 7 from the gas 0.56 eV (77%) too low, the 5 splittings on the surface 0.29 eV (31%) too low and the 3 recombinations 0.28 eV (22%) too high. In rev-vdW-DF2, 29 differences between them of over 0.2 eV (0.87 on average) were 58% off, and 86% had the right sign. So rev-vdW-DF2 missed our pass mark (0.2 eV and 25%, with differences under 50% off and 85% right in sign). RPBE met it. Trends between faces are barely tested. No measured case had a halogen, a precursor or a large ligand, or was on Mo or a silicide.", "In all 26 whole reactions that were checked against tabulated enthalpies (of metal halides, carbonyls and RuO₄), all four methods put the way from the gaseous precursor to the film too far uphill, by a mean 1.6 to 1.9 eV a molecule (47% to 57% of the mean size). Their spread doesn't show this error, and how it's shared among the steps is unknown.", "That check is of clean faces. Among spectators only two values were checked, water's binding among O on Ru and CO's barrier to burning among O on Rh (with 0.44 of a layer, against the measured 0.5), and the mean absolute error was 0.18 eV (20% of the mean size) in rev-vdW-DF2, 0.33 (37%) in r²SCAN+rVV10, 0.18 (21%) in optB88-vdW and 0.27 (30%) in RPBE. These are too few for a pass.", "A lower arrangement may exist. A fragment that is no step's reactant has seldom had such a start.", "Of 161 random states and tops on covered faces, a search twice as long from another seed found one lower by over 0.1 eV for 29 (18%), by 1.12 eV at most, and only a higher one for 25. It found one for 1 of the 2 that had none.", "In 14 random cases with no spin in the narrower cells, VASP's r²SCAN+rVV10 gave the saddles' heights over their two ends within 0.008 eV of this program's on average (1.0% of their mean size), and 0.04 eV at worst."], "outcome": "The top is a saddle that was converged on DFT's forces, with a negative curvature along its mode. DFT relaxations from its two sides gave the structures before and after it. Those could stop at 0.05 eV/Å, so either may be a shelf and no true minimum.", "top_above_the_reactants_eV": {"covered": {"rev-vdW-DF2": 1.06, "r²SCAN+rVV10": 1.13, "optB88-vdW": 1.06}, "clean": {"rev-vdW-DF2": 1.04, "r²SCAN+rVV10": 1.11, "optB88-vdW": 1.17, "RPBE": 1.35}}, "top_above_the_free_molecule_eV": {"covered": {"rev-vdW-DF2": 0.48, "r²SCAN+rVV10": 0.53, "optB88-vdW": 0.25, "RPBE": 3.61, "range": "3.36 eV, 276% of their mean size (0.28 eV without RPBE)", "signs": "agree"}, "clean": {"rev-vdW-DF2": -0.19, "r²SCAN+rVV10": -0.25, "optB88-vdW": -0.21, "RPBE": 1.83}}, "rise_of_the_top_from_the_clean_face_eV": {"rev-vdW-DF2": 0.67, "r²SCAN+rVV10": 0.78, "optB88-vdW": 0.45, "RPBE": 1.78, "range": "1.33 eV, 145% of their mean size (0.33 eV without RPBE)", "signs": "agree"}, "rates": {"about": "By transition-state theory, at kT/h over the highest in free energy of the top and the two sides, with no tunnelling, diffusion or count of equivalent paths. Where two fragments meet, a constant is per site, and is to be multiplied by both coverages. The adsorbate's atoms vibrate harmonically on a rigid slab, with imaginary modes and those under 50 cm⁻¹ raised to that, which understates the entropy of what is loosely bound. They leave out the layer's own vibrations and the entropy of its arrangements. The products apart have no energy here, so no rise to them is counted.", "°C": [200, 300, 400], "forward": {"rev-vdW-DF2_zero_point_change_to_the_top_eV": -0.11, "rev-vdW-DF2_prefactor_over_the_top_at_300_°C_per_s": "3.0e+10", "log10_rate_constant_per_s": {"rev-vdW-DF2": [0.4, 2.1, 3.4], "r²SCAN+rVV10": [-0.4, 1.5], "optB88-vdW": [0.3, 2.1, 3.4], "RPBE": [-19.2, -14.1, -10.4], "range_without_RPBE": [0.8, 0.6, 0.5]}}, "from_the_gas": {"about": "Of an ideal gas that is trapped at every collision, and then either leaves or takes this step, on 15 sites a nm². It assumes a free way to where the path begins, which may be a ready hole in the layer, so the real chance may be orders of magnitude lower.", "collisions_per_site_and_s_at_10_Pa": [5200.0, 4700.0, 4300.0], "log10_chance_per_collision_if_the_way_in_is_free": {"rev-vdW-DF2": [-12.3, -11.4, -10.7], "r²SCAN+rVV10": [-12.8, -11.8, -11.1], "optB88-vdW": [-9.8, -9.3, -9.0], "RPBE": [-45.6, -38.9, -34.2], "range": [35.8, 29.6, 25.2], "range_without_RPBE": [3.0, 2.5, 2.1]}}}, "in_rev-vdW-DF2": {"apart": {"Ti(N(CH3)2)3(Cp)*": "it lies clear of the slab"}, "along_the_path": {"before": {"eV_against_the_top_on_the_structures_mesh": -1.08, "parting_C31–H32_Å": 1.09, "bonded": "N to 1 Si"}, "top": {"eV_against_the_top_on_the_structures_mesh": 0.0, "parting_C31–H32_Å": 1.52, "bonded": "N to 1 Si; C to 1 Si and 1 Ti; H to 1 Ti"}, "after": {"eV_against_the_top_on_the_structures_mesh": -0.55, "parting_C31–H32_Å": 2.86, "bonded": "N to 1 Si; C to 1 Si and 1 Ti; H to 1 Si and 1 Ti"}}, "at_the_top": {"bonds_to_the_slab_Å": {"N15–Si(s)": [1.93], "C31–Si(s)": [2.18], "C31–Ti(s)": [2.46], "H32–Ti(s)": [1.83]}, "own_bonds_Å": {"Ti1–N6": 1.9, "C2–N6": 1.45, "N6–C7": 1.46, "Ti1–N15": 2.18, "C11–N15": 1.49, "N15–C16": 1.49, "Ti1–N24": 1.93, "C20–N24": 1.46, "N24–C25": 1.46, "Ti1–C29": 2.42, "Ti1–C31": 2.53, "C29–C31": 1.45, "Ti1–C33": 2.44, "C31–C33": 1.45, "Ti1–C35": 2.4, "C33–C35": 1.41, "Ti1–C37": 2.38, "C29–C37": 1.41, "C35–C37": 1.42}, "bader_charge_e": -0.61, "bader_charges_e": {"Ti1": 1.87, "C2": 0.33, "N6": -1.1, "C7": 0.32, "C11": 0.26, "N15": -1.33, "C16": 0.24, "C20": 0.33, "N24": -1.07, "C25": 0.33, "C29": -0.14, "C31": -0.54, "C33": -0.15, "C35": -0.12, "C37": -0.14}, "work_function_eV": {"the_layer_alone": 4.77, "with_it": 4.11}, "wavenumbers_cm-1": "1036i 38 58 59 64 87 91 99 119 130 145 147 152 172 197 209 211 224 225 233 245 250 259 264 265 282 309 310 326 339 357 390 399 464 490 555 566 577 585 670 799 805 809 829 847 868 898 931 943 982 984 1024 1033 1040 1049 1051 1055 1056 1068 1099 1102 1103 1118 1121 1122 1153 1178 1217 1228 1262 1343 1367 1377 1381 1393 1398 1400 1402 1407 1408 1416 1418 1426 1429 1431 1435 1438 1443 1450 1451 1453 1529 2870 2870 2875 2878 2906 2915 2916 2916 2917 2922 2978 2988 2995 3003 3029 3034 3051 3060 3097 3124 3131 3154", "to_the_nearest_spectators_Å": ["H34–I(l) 2.92", "H19–I(l) 3.00", "H30–I(l) 3.06"], "structure_Å": "Ti1 0.00 0.00 3.37; C2 1.80 -2.44 3.15; H3 2.04 -1.99 2.17; H4 1.42 -3.46 2.96; H5 2.74 -2.52 3.72; N6 0.82 -1.64 3.87; C7 0.27 -2.38 5.00; H8 1.08 -2.72 5.67; H9 -0.29 -3.28 4.66; H10 -0.41 -1.75 5.60; C11 1.24 2.63 2.49; H12 1.51 2.76 3.55; H13 1.95 3.22 1.88; H14 0.23 3.01 2.31; N15 1.35 1.18 2.13; C16 2.71 0.74 2.55; H17 2.79 0.73 3.65; H18 2.93 -0.26 2.16; H19 3.47 1.43 2.17; C20 1.21 0.62 6.03; H21 1.97 1.42 6.19; H22 0.69 0.48 7.00; H23 1.74 -0.30 5.77; N24 0.28 1.02 4.98; C25 -0.37 2.27 5.35; H26 0.39 3.01 5.68; H27 -0.92 2.71 4.52; H28 -1.06 2.12 6.20; C29 -1.81 -1.27 2.38; H30 -1.66 -2.33 2.18; C31 -1.60 -0.20 1.42; H32 -0.48 -0.87 0.64; C33 -1.86 1.02 2.16; H34 -1.83 2.02 1.74; C35 -2.29 0.69 3.46; H36 -2.63 1.40 4.21; C37 -2.25 -0.72 3.60; H38 -2.52 -1.28 4.49; Si(s) 1.34 1.16 0.20; Ti(s) -0.84 0.05 -0.90; Si(s) -3.16 -0.51 -0.07; I(l) -2.07 4.92 2.08; I(l) 5.37 3.66 2.81; I(l) -0.95 -5.31 2.06"}}, "notes": ["Ti(N(CH3)2)3(Cp)* is bound differently on the clean face (N to 1 Si), so the two faces' values are of unlike states.", "In RPBE the reactant lies above the free molecule at this structure, so barriers and rates from that state mean little there."], "run_times": ["a search for a fragment's layers with the learned potential PET-MAD (116 atoms): 2,469 s on 16 vCPUs (AMD EPYC).", "anneals by molecular dynamics, and relaxations with a learned potential, and not DFT (104 atoms): 116 s on one shared H100.", "relaxations with a learned potential, and not DFT (104 atoms): 1 s on one shared H100.", "rev-vdW-DF2 relaxation of a slab in our DFT code, 5 runs (104 atoms): 99 to 207 s each on 16 vCPUs (AMD EPYC, Intel Xeon).", "rev-vdW-DF2 single point on a slab in our DFT code, with a search for lower electronic states, 4 runs (104 to 142 atoms): 33 to 429 s each on 16 vCPUs (AMD EPYC, Intel Xeon).", "a search for a fragment's poses with the learned potential PET-MAD (134 atoms): 1,696 s on 16 vCPUs (AMD EPYC).", "a search for a step's saddles with the learned potential PET-MAD, 3 runs (134 to 142 atoms): 652 to 4,578 s each on 16 vCPUs (AMD EPYC, Intel Xeon).", "a search for a fragment's poses among spectators with the learned potential PET-MAD (142 atoms): 618 s on 16 vCPUs (AMD EPYC).", "rev-vdW-DF2 search for a saddle and its ends in our DFT code, with the learned potential PET-MAD choosing the steps, 2 runs (142 atoms): 1,122 to 1,961 s each on 16 vCPUs (AMD EPYC).", "r²SCAN+rVV10 single point on a slab in our DFT code, with a search for lower electronic states, 2 runs (104 to 142 atoms): 155 to 178 s each on 16 vCPUs (AMD EPYC, Intel Xeon).", "optB88-vdW single point on a slab in our DFT code, with a search for lower electronic states, 2 runs (104 to 142 atoms): 54 to 67 s each on 16 vCPUs (AMD EPYC).", "RPBE single point on a slab in our DFT code, with a search for lower electronic states, 2 runs (104 to 142 atoms): 39 to 86 s each on 16 vCPUs (AMD EPYC, Intel Xeon).", "rev-vdW-DF2 force constants of an adsorbate by finite differences in our DFT code, 7 runs (142 atoms): 644 to 2,871 s each on 16 vCPUs (AMD EPYC, Intel Xeon)."]}